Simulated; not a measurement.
{"formula": "PtHg2", "space_group": "P4/mmm", "property": "relaxed structure and ground state", "method": {"name": "BLYP", "program": "dft", "in_general": "The crystal is relaxed with density functional theory in a plane-wave PAW code, using BLYP, a GGA functional, with spin. DFT starts from a learned potential's guess (PET-MAD or PET-OMat) where that lies near the starting structure, and from the starting structure too where the guess goes far. A few collinear magnetic orders are tried wherever a moment survives, and the relaxation keeps the starting symmetry unless such an order lowers it. All this is at 0 K, for perfectly ordered crystals, without zero-point energy, spin–orbit coupling, a Hubbard U or long-range dispersion forces."}, "values": {"volume_Å3_per_atom": 25.12, "density_g_per_cm3": 13.14, "formation_energy_eV_per_atom": 0.143, "band_gap_eV": 0.0, "magnetic_order": "none"}, "structure": {"cell": {"a": 4.98, "c": 3.039}, "sites": [["Pt", "1a", 0, 0, 0], ["Hg", "2e", 0, 0.5, 0.5]], "relaxed_in": "BLYP", "starting_structure": "a measured one from the Crystallography Open Database", "before_relaxation": {"space_group": "P4/mmm", "cell": {"a": 4.687, "c": 2.913}, "sites": [["Pt", "1a", 0, 0, 0], ["Hg", "2e", 0, 0.5, 0.5]]}}, "measured": ["Measured at an unlisted temperature: a = 4.687 Å and c = 2.913 Å (Monatshefte für Chemie 84, 211, 1953; COD 1523216). The relaxed volume is 17.8% larger."], "notes_on_the_results": {"notes": ["Relaxed PtHg₂: space group P4/mmm, 3 atoms in the primitive cell, 25.12 Å³ per atom, 13.14 g/cm³", "Neighbours: Pt has 8 Hg at 2.92 Å and 2 Pt at 3.04 Å. Hg has 4 Pt at 2.92 Å and 6 Hg (2 at 3.04 and 4 at 3.52 Å).", "Formation energy: 0.143 eV per atom, from fcc Pt (space group Fm-3m) and solid Hg (space group R-3m).", "Magnetism: no moments. No lower state came from starting with parallel spins.", "Band gap (BLYP): none, so it is a metal. The density of states at the Fermi level, averaged over about 0.1 eV, is 0.34 per eV per atom."]}, "run_times": {"this_calculation": ["BLYP single point, 4 runs (3 atoms): from 2 s (400 k-points, light settings) to 5 s (400 k-points, spin-polarised, light settings) on 4 vCPUs (AMD EPYC), summing to 13 s.", "BLYP relaxation, 2 runs (3 atoms): 17 s (576 k-points, 8 steps) and 27 s (2,816 k-points, 5 steps) on 4 vCPUs (AMD EPYC).", "BLYP single point with band energies (3 atoms, 576 k-points, bands at 270 k-points): 6 s on 4 vCPUs (AMD EPYC).", "Together these used 4.2 vCPU-minutes."]}}